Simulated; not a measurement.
{"formula": "BiMn2O2(PO4)", "space_group": "Pnma", "property": "altermagnetism and spin splitting", "method": {"name": "r²SCAN+U (U = 1.7 eV on Mn)", "program": "dft", "known_error": "Its classing of a given order agreed with a second analysis for all 137 antiferromagnets in our tests, and r²SCAN overstated the largest splitting by 40% in the one metal that we set against photoemission (Yang et al., arXiv:2405.12575)."}, "notes": ["A mean splitting is over a k-mesh with points where symmetry allows no splitting, which in our tests made it typically 5% too low, and can hide most of a small one.", "The search can miss an order that alternates from cell to cell, which would be no altermagnet. In our tests on 166 altermagnets that such a search had put below all other sorts of order, a missed one cut that lead by over 25% in a quarter of them, and lay below the altermagnet in two.", "The remaining notes are on the crystal's structure and ground state.", "In our tests on oxides, the gap in r²SCAN with a U missed measured ones by 0.5 eV on average, and was about as often too wide as too narrow.", "With spin–orbit coupling a gap in r²SCAN+U is usually too narrow, so it needn't be nearer the real one than the gap without.", "r²SCAN+U can choose the wrong magnetic order, or give one to a crystal that really has none."], "caution": "The crystal's structure or ground state is in some doubt; see the notes after the results.", "values": {"is_altermagnet": true, "largest_spin_moment_within_a_sphere_μB": 4.17, "wave_type": "d", "mean_splitting_in_the_top_1_eV_of_filled_states_eV": 0.002, "mean_splitting_in_the_bottom_1_eV_of_empty_states_eV": 0.01, "largest_splitting_in_those_filled_states_eV": 0.021, "is_clearly_below_other_sorts_of_order": true, "best_other_order_less_best_altermagnet_meV_per_magnetic_atom": 1.1}, "structure": {"cell": {"a": 12.091, "b": 5.389, "c": 8.109}, "sites": [["Bi", "4c", 0.0947, 0.25, 0.0123], ["Mn", "4c", 0.3982, 0.25, 0.1902], ["Mn", "4c", 0.4017, 0.25, 0.7931], ["P", "4c", 0.1974, 0.25, 0.4685], ["O", "4c", 0.2394, 0.25, 0.2891], ["O", "4c", 0.294, 0.25, 0.5902], ["O", "8d", 0.0057, 0.5027, 0.8341], ["O", "8d", 0.1263, 0.013, 0.492]], "relaxed_in": "r²SCAN+U (U = 1.7 eV on Mn)", "starting_structure": "a calculated one from the Materials Project"}, "ground_state": {"method": "r²SCAN+U", "program": "dft", "energy_above_hull_meV_per_atom": 0, "magnetic_order": "antiferromagnetic"}, "notes_on_the_results": {"notes": ["In the calculated order, spins are opposed in all of the Mn1–Mn2 pairs at 3.22 Å and in all at 3.62 Å. An element's sites are numbered as they come in the structure. The real crystal's pattern can be another.", "It is an altermagnet, of d-wave type. No translation or inversion takes one spin's atoms to the other's, but a twofold screw rotation does. So the two spins' bands are split, with a sign that changes across two surfaces through Γ. Of the orders that were searched, the best that isn't an altermagnet lies 1.1 meV per Mn higher. That compares the best order of each sort on the structure and k-points of the search's rougher runs, and so leaves out what each gains by relaxing.", "The splittings leave out spin–orbit coupling, and are between each band and the same band of the other spin at its k-point. The largest splitting found in the top 1 eV of the filled states is 0.021 eV, between −0.22 and −0.20 eV from the valence top, at a point near k = (0.33, 0, 0.33). Bands are paired in order of energy, which understates a splitting where they cross. Here k is in the reciprocal axes of the conventional cell.", "The remaining notes are on the crystal's structure and ground state.", "The ground state's band edges weren't searched for again with spin–orbit coupling, so its gap with that may be too wide."]}}